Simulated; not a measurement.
{"molecule": "C2H3F", "what": "How fluoroethylene ionises, takes up an electron and breaks into ions, in the gas", "formula": "C2H3F", "smiles": "C=CF", "about": "Each species is calculated as one molecule in vacuum, in its lowest form found. Molecules are chosen to fill series, and some have never been made.", "series": ["The ions of fluoroethylenes, in the gas", "Ions by the loss of F from fluoroethylenes, in the gas", "Ions by the loss of CH2 from fluoroethylenes, in the gas", "Ions by the loss of H from fluoroethylenes, in the gas"], "method": {"program": "PySCF 2.15.1, with density fitting. Our own code converges most of its orbitals, by direct minimisation, moves the atoms, and does some of its sums in a faster order.", "structures": "Relaxed in ωB97X-D3(BJ) and def2-TZVP (def2-SVP on C and H past 12 atoms), with core potentials beyond Kr, and with diffuse s and p functions for an anion. Differences of its forces gave the harmonic vibrations. Hirshfeld's charges and spins rest on spherical, spin-restricted Hartree–Fock atoms in their ground configurations, with fractional fillings.", "search": "A neutral's shapes, conformers and spins were searched with the learned potential OrbMol-v2, and then with DFT. Each ion was relaxed in its likely spins, first in def2-SVP, from the neutral's structure, from forms that the potential proposed and, with up to 8 atoms, from stretched and bent ones. It's the lowest form that any start reached, even if its bonds changed. Other isomers weren't searched for, and may lie lower.", "energies": "Differences of single points on those structures, with all electrons and scalar relativity (X2C), in x2c-TZVPPall with diffuse s, p and d functions (on H, x2c-TZVPall with a diffuse s). Each electronic state is the lowest found in ωB97X-D3(BJ), and the other methods start from it. Open shells are unrestricted, and so is a singlet where that was found to lower it. The main method is ωB97M-V, whose VV10 term is added after convergence, and B2GP-PLYP is a double hybrid. Each species has the spin that is lowest in ωB97M-V, unless all three other functionals put another lower. PBE0, and r²SCAN more so, tend to spread a hole or an extra electron too widely, which makes such ions too stable. An anion counts only if it holds its electron, in ωB97M-V and at its own structure, since the energy of one that doesn't depends on the basis.", "CCSD(T)": "On BHandHLYP's determinant of the same state, in x2c-QZVPPall with diffuse s to f functions (on H, x2c-TZVPPall with diffuse s and p). The empty orbitals are cut to the natural ones with fillings over about 10⁻⁴, and MP2 adds the rest. The valence is correlated, with the outer core of groups 1 to 12 and the filled d shell of groups 13 and 14. It isn't extrapolated to a complete basis.", "shared_terms": "Every method's value includes the same spin–orbit shift, from two-component X2C with Boettger's screening, in a split-valence basis, with 30% exact and 70% non-collinear Slater exchange, whose spin part is scaled where a transition metal's spin would otherwise change. In tests that scaling itself lowered a state by up to 0.14 eV (2% of an ionisation energy), and which states had it isn't recorded. The shift can also miss much of a degenerate level's lowering, which matters most in small radicals of heavy metals. Adiabatic values and thresholds are for 0 K, with the same unscaled zero-point energies. Vertical ones have none. An affinity is positive where the anion lies below the neutral.", "neutrals_whose_search_was_refined_in_PBE0-D3(BJ)_in_dft": ["C2H3", "CH2"]}, "checks_against_measurements": ["On 58 measured vertical ionisation energies of main-group molecules (all closed-shell, and mostly halides, hydrides and organics), ωB97M-V is off by a mean of 0.14 eV (1.3%), which passes the limit of 3% that was set beforehand, as do its trends. Its mean signed error is -0.7%, and its largest is 0.64 eV. Its differences between related molecules are 8% off, and 123 of the 123 that are clearly not zero have the right sign. The other methods' mean errors are PBE0-D3(BJ) 2.6% on 58, r²SCAN-D4 3.9% on 58, B2GP-PLYP-D3(BJ) 1.5% on 58, CCSD(T) 0.8% on 57.", "On 34 measured adiabatic ionisation energies of main-group molecules (mostly small hydrides, halides and alkyls, and none of Ga, In, Sn or Zn), ωB97M-V is off by a mean of 0.16 eV (1.6%), which passes the limit of 3% that was set beforehand, as do its trends. Its mean signed error is -1.5%, and its largest is 0.49 eV. Its differences between related molecules are 6% off, and 62 of the 63 that are clearly not zero have the right sign. The other methods' mean errors are PBE0-D3(BJ) 2.0% on 52, r²SCAN-D4 2.6% on 52, B2GP-PLYP-D3(BJ) 1.4% on 52, CCSD(T) 0.7% on 52. Cases that ωB97M-V was probably fitted to don't count for it.", "On 16 measured thresholds of dissociative ionisation (of halomethanes, three hydrides and three carbonyls), ωB97M-V is off by a mean of 0.25 eV (2.1%), which passes the limit of 3% that was set beforehand, as do its trends. Its mean signed error is -2.1%, and its largest is 0.86 eV. Its differences between related molecules are 8% off, and 20 of the 21 that are clearly not zero have the right sign. The other methods' mean errors are PBE0-D3(BJ) 0.8% on 16, r²SCAN-D4 2.1% on 16, B2GP-PLYP-D3(BJ) 4.0% on 16, CCSD(T) 1.0% on 14.", "Vertical affinities and the other thresholds have no check of their own."], "check_of_the_search": "120 of these molecules, of up to 25 atoms, were drawn at random and calculated again from other starts, with twice the search. Of 63 main-group ones, 59 kept their ionisation energies and adiabatic affinity within 0.05 eV (about 0.5% of an ionisation energy), and in 1 a value changed by over 0.2 eV or only one search found the ion. Of 57 with a transition metal, 54 kept their ionisation energies and adiabatic affinity within 0.05 eV (about 0.5% of an ionisation energy), and in none a value changed by over 0.2 eV or only one search found the ion.", "check_in_a_second_code": "Psi4 1.11 repeated ωB97M-V's single points for 56 small molecules drawn at random, from its own first guess and with no search for the electronic state. Of 99 adiabatic ionisation energies and affinities, 88 agree within 0.02 eV (about 0.2% of an ionisation energy, or 1% of an affinity), and 9 differ by over 0.1 eV. In 8 of those Psi4's total energies are the higher, as they would be if it stopped in a higher state. The median difference is 0.3 meV. ", "ionisation": {"vertical_ionisation_energy": {"eV": {"ωB97M-V": 10.44, "PBE0-D3(BJ)": 10.42, "r²SCAN-D4": 10.34, "B2GP-PLYP-D3(BJ)": 10.49, "CCSD(T)": 10.68}, "agreement": "They agree on its sign, and span 0.34 eV (3% of ωB97M-V's).", "of_which_eV": {"spin–orbit": 0.0}}, "adiabatic_ionisation_energy": {"eV": {"ωB97M-V": 10.09, "PBE0-D3(BJ)": 10.05, "r²SCAN-D4": 9.99, "B2GP-PLYP-D3(BJ)": 10.14, "CCSD(T)": 10.3}, "agreement": "They agree on its sign, and span 0.31 eV (3% of ωB97M-V's).", "of_which_eV": {"zero-point": -0.02, "spin–orbit": 0.0}}, "the_ion's_relaxation_from_the_neutral's_structure_in_ωB97M-V_eV": -0.33, "the_orbital_that_is_emptied_in_ωB97M-V": {"percent_on": {"C 2p": 81, "F 2p": 15, "beyond the free atoms' filled and partly filled shells": 5}, "rms_radius_Å": 1.3, "without_that_electron_it_is_a": "doublet"}}, "attachment": {"notes": ["At the neutral's structure, C2H3F⁻ isn't bound in these calculations, so no vertical affinity is given.", "No form of C2H3F⁻ was found that holds its electron and lies less than 1 eV above C2H3F, in ωB97X-D3(BJ) and without zero-point energy."]}, "breaking": {"a_threshold_is": "The least energy that an electron has to bring, for two parts at rest in their lowest forms. An ion can appear later than that, since no barrier or rate of breaking is calculated, and attachment happens only at the molecule's resonances, which aren't calculated either. A negative threshold means that the step gives out energy. To break a bond into neutrals or an ion pair, an electron usually has to excite the molecule first, which can take several eV more than the energy given. Only the breaks that are listed were calculated, and another, such as one within a ligand or the loss of H2 or HX, may need less.", "breaks": [{"parts": [{"species": "C2H3", "name": "vinyl radical", "spins": {"C2H3": "doublet", "C2H3⁺": "singlet", "C2H3⁻": "singlet"}, "in_ωB97M-V_eV": {"adiabatic ionisation energy": 8.45, "adiabatic electron affinity": 0.7}}, {"species": "F", "name": "fluorine atom", "spins": {"F": "doublet", "F⁺": "triplet", "F⁻": "singlet"}, "in_ωB97M-V_eV": {"adiabatic ionisation energy": 17.43, "adiabatic electron affinity": 3.34}}], "thresholds": [{"bond dissociation energy at 0 K": "C2H3F → C2H3 + F", "eV": {"ωB97M-V": 5.36, "PBE0-D3(BJ)": 5.24, "r²SCAN-D4": 5.18, "B2GP-PLYP-D3(BJ)": 5.25, "CCSD(T)": 5.27}, "agreement": "They agree on its sign, and span 0.18 eV (3% of ωB97M-V's).", "of_which_eV": {"zero-point": -0.21, "spin–orbit": 0.0}}, {"dissociative ionisation": "e⁻ + C2H3F → C2H3⁺ + F + 2 e⁻", "eV": {"ωB97M-V": 13.81, "PBE0-D3(BJ)": 13.94, "r²SCAN-D4": 13.94, "B2GP-PLYP-D3(BJ)": 13.83, "CCSD(T)": 13.9}, "agreement": "They agree on its sign, and span 0.13 eV (1% of ωB97M-V's).", "of_which_eV": {"zero-point": -0.26, "spin–orbit": 0.0}, "dissociation_energy_of_C2H3F⁺_into_these_in_ωB97M-V_eV": 3.72}, {"dissociative ionisation": "e⁻ + C2H3F → C2H3 + F⁺ + 2 e⁻", "eV": {"ωB97M-V": 22.79, "PBE0-D3(BJ)": 22.67, "r²SCAN-D4": 22.71, "B2GP-PLYP-D3(BJ)": 22.62, "CCSD(T)": 22.6}, "agreement": "They agree on its sign, and span 0.19 eV (1% of ωB97M-V's).", "of_which_eV": {"zero-point": -0.21, "spin–orbit": 0.0}, "dissociation_energy_of_C2H3F⁺_into_these_in_ωB97M-V_eV": 12.7}, {"dissociative attachment": "e⁻ + C2H3F → C2H3⁻ + F", "eV": {"ωB97M-V": 4.66, "PBE0-D3(BJ)": 4.72, "r²SCAN-D4": 4.72, "B2GP-PLYP-D3(BJ)": 4.65, "CCSD(T)": 4.61}, "agreement": "They agree on its sign, and span 0.11 eV (2% of ωB97M-V's).", "of_which_eV": {"zero-point": -0.23, "spin–orbit": 0.0}}, {"dissociative attachment": "e⁻ + C2H3F → C2H3 + F⁻", "eV": {"ωB97M-V": 2.02, "PBE0-D3(BJ)": 2.02, "r²SCAN-D4": 1.89, "B2GP-PLYP-D3(BJ)": 1.9, "CCSD(T)": 1.93}, "agreement": "They agree on its sign, and span 0.13 eV (6% of ωB97M-V's).", "of_which_eV": {"zero-point": -0.21, "spin–orbit": 0.0}}, {"ion pair": "e⁻ + C2H3F → C2H3⁺ + F⁻ + e⁻", "eV": {"ωB97M-V": 10.47, "PBE0-D3(BJ)": 10.72, "r²SCAN-D4": 10.65, "B2GP-PLYP-D3(BJ)": 10.47, "CCSD(T)": 10.55}, "agreement": "They agree on its sign, and span 0.25 eV (2% of ωB97M-V's).", "of_which_eV": {"zero-point": -0.26, "spin–orbit": 0.0}}]}, {"parts": [{"species": "CHF", "name": "fluoromethylene", "spins": {"CHF": "singlet"}, "notes": ["Its ions weren't calculated here."]}, {"species": "CH2", "name": "methylene", "spins": {"CH2": "triplet", "CH2⁺": "doublet", "CH2⁻": "doublet"}, "in_ωB97M-V_eV": {"adiabatic ionisation energy": 10.28, "adiabatic electron affinity": 0.65}}], "thresholds": [{"bond dissociation energy at 0 K": "C2H3F → CHF + CH2", "eV": {"ωB97M-V": 6.93, "PBE0-D3(BJ)": 7.04, "r²SCAN-D4": 6.77, "B2GP-PLYP-D3(BJ)": 6.96, "CCSD(T)": 6.89}, "agreement": "They agree on its sign, and span 0.27 eV (4% of ωB97M-V's).", "of_which_eV": {"zero-point": -0.4, "spin–orbit": 0.0}}, {"dissociative ionisation": "e⁻ + C2H3F → CHF + CH2⁺ + 2 e⁻", "eV": {"ωB97M-V": 17.2, "PBE0-D3(BJ)": 17.51, "r²SCAN-D4": 17.37, "B2GP-PLYP-D3(BJ)": 17.22, "CCSD(T)": 17.23}, "agreement": "They agree on its sign, and span 0.31 eV (2% of ωB97M-V's).", "of_which_eV": {"zero-point": -0.43, "spin–orbit": 0.0}, "dissociation_energy_of_C2H3F⁺_into_these_in_ωB97M-V_eV": 7.12}, {"dissociative attachment": "e⁻ + C2H3F → CHF + CH2⁻", "eV": {"ωB97M-V": 6.27, "PBE0-D3(BJ)": 6.49, "r²SCAN-D4": 6.24, "B2GP-PLYP-D3(BJ)": 6.41, "CCSD(T)": 6.26}, "agreement": "They agree on its sign, and span 0.25 eV (4% of ωB97M-V's).", "of_which_eV": {"zero-point": -0.44, "spin–orbit": 0.0}}]}, {"parts": [{"species": "CHF=CH", "name": "2-fluorovinyl radical", "spins": {"CHF=CH": "doublet", "CHF=CH⁺": "singlet", "CHF=CH⁻": "singlet"}, "in_ωB97M-V_eV": {"adiabatic ionisation energy, to CHF=CH⁺ (rearranged)": 8.52, "adiabatic electron affinity": 1.58}, "notes": ["CHF=CH⁺ has 1 stretched or broken C–H bond (2.04 Å) and 1 new C–H contact at a bonding distance (1.09 Å).", "In the search's def2-SVP, the lowest form with the neutral's bonds is a triplet 1.6 eV higher, which may not be a minimum."]}, {"species": "H", "name": "hydrogen atom", "spins": {"H": "doublet", "H⁺": "singlet", "H⁻": "singlet"}, "in_ωB97M-V_eV": {"adiabatic ionisation energy": 13.45, "adiabatic electron affinity": 0.76}}], "thresholds": [{"bond dissociation energy at 0 K": "C2H3F → CHF=CH + H", "eV": {"ωB97M-V": 4.91, "PBE0-D3(BJ)": 4.76, "r²SCAN-D4": 4.69, "B2GP-PLYP-D3(BJ)": 4.85, "CCSD(T)": 4.9}, "agreement": "They agree on its sign, and span 0.22 eV (4% of ωB97M-V's).", "of_which_eV": {"zero-point": -0.37, "spin–orbit": 0.0}}, {"dissociative ionisation": "e⁻ + C2H3F → CHF=CH⁺ (rearranged) + H + 2 e⁻", "eV": {"ωB97M-V": 13.44, "PBE0-D3(BJ)": 13.44, "r²SCAN-D4": 13.41, "B2GP-PLYP-D3(BJ)": 13.5, "CCSD(T)": 13.61}, "agreement": "They agree on its sign, and span 0.20 eV (1% of ωB97M-V's).", "of_which_eV": {"zero-point": -0.39, "spin–orbit": 0.0}, "dissociation_energy_of_C2H3F⁺_into_these_in_ωB97M-V_eV": 3.35}, {"dissociative ionisation": "e⁻ + C2H3F → CHF=CH + H⁺ + 2 e⁻", "eV": {"ωB97M-V": 18.36, "PBE0-D3(BJ)": 18.4, "r²SCAN-D4": 18.29, "B2GP-PLYP-D3(BJ)": 18.43, "CCSD(T)": 18.5}, "agreement": "They agree on its sign, and span 0.21 eV (1% of ωB97M-V's).", "of_which_eV": {"zero-point": -0.37, "spin–orbit": 0.0}, "dissociation_energy_of_C2H3F⁺_into_these_in_ωB97M-V_eV": 8.28}, {"dissociative attachment": "e⁻ + C2H3F → CHF=CH⁻ + H", "eV": {"ωB97M-V": 3.34, "PBE0-D3(BJ)": 3.37, "r²SCAN-D4": 3.3, "B2GP-PLYP-D3(BJ)": 3.34, "CCSD(T)": 3.35}, "agreement": "They agree on its sign, and span 0.07 eV (2% of ωB97M-V's).", "of_which_eV": {"zero-point": -0.41, "spin–orbit": 0.0}}, {"dissociative attachment": "e⁻ + C2H3F → CHF=CH + H⁻", "eV": {"ωB97M-V": 4.15, "PBE0-D3(BJ)": 4.18, "r²SCAN-D4": 4.01, "B2GP-PLYP-D3(BJ)": 4.34, "CCSD(T)": 4.18}, "agreement": "They agree on its sign, and span 0.33 eV (8% of ωB97M-V's).", "of_which_eV": {"zero-point": -0.37, "spin–orbit": 0.0}}, {"ion pair": "e⁻ + C2H3F → CHF=CH⁺ (rearranged) + H⁻ + e⁻", "eV": {"ωB97M-V": 12.67, "PBE0-D3(BJ)": 12.86, "r²SCAN-D4": 12.73, "B2GP-PLYP-D3(BJ)": 12.99, "CCSD(T)": 12.88}, "agreement": "They agree on its sign, and span 0.32 eV (3% of ωB97M-V's).", "of_which_eV": {"zero-point": -0.39, "spin–orbit": 0.0}}]}, {"parts": [{"species": "CH2=CF", "name": "1-fluorovinyl radical", "spins": {"CH2=CF": "doublet", "CH2=CF⁺": "singlet", "CH2=CF⁻": "singlet"}, "in_ωB97M-V_eV": {"adiabatic ionisation energy": 8.63, "adiabatic electron affinity": 1.58}}, {"species": "H", "name": "hydrogen atom", "spins": {"H": "doublet", "H⁺": "singlet", "H⁻": "singlet"}, "in_ωB97M-V_eV": {"adiabatic ionisation energy": 13.45, "adiabatic electron affinity": 0.76}}], "thresholds": [{"bond dissociation energy at 0 K": "C2H3F → CH2=CF + H", "eV": {"ωB97M-V": 4.8, "PBE0-D3(BJ)": 4.61, "r²SCAN-D4": 4.54, "B2GP-PLYP-D3(BJ)": 4.73, "CCSD(T)": 4.78}, "agreement": "They agree on its sign, and span 0.26 eV (5% of ωB97M-V's).", "of_which_eV": {"zero-point": -0.36, "spin–orbit": 0.0}}, {"dissociative ionisation": "e⁻ + C2H3F → CH2=CF⁺ + H + 2 e⁻", "eV": {"ωB97M-V": 13.44, "PBE0-D3(BJ)": 13.44, "r²SCAN-D4": 13.41, "B2GP-PLYP-D3(BJ)": 13.5, "CCSD(T)": 13.61}, "agreement": "They agree on its sign, and span 0.20 eV (1% of ωB97M-V's).", "of_which_eV": {"zero-point": -0.39, "spin–orbit": 0.0}, "dissociation_energy_of_C2H3F⁺_into_these_in_ωB97M-V_eV": 3.35}, {"dissociative ionisation": "e⁻ + C2H3F → CH2=CF + H⁺ + 2 e⁻", "eV": {"ωB97M-V": 18.25, "PBE0-D3(BJ)": 18.25, "r²SCAN-D4": 18.14, "B2GP-PLYP-D3(BJ)": 18.31, "CCSD(T)": 18.39}, "agreement": "They agree on its sign, and span 0.25 eV (1% of ωB97M-V's).", "of_which_eV": {"zero-point": -0.36, "spin–orbit": 0.0}, "dissociation_energy_of_C2H3F⁺_into_these_in_ωB97M-V_eV": 8.17}, {"dissociative attachment": "e⁻ + C2H3F → CH2=CF⁻ + H", "eV": {"ωB97M-V": 3.22, "PBE0-D3(BJ)": 3.31, "r²SCAN-D4": 3.27, "B2GP-PLYP-D3(BJ)": 3.27, "CCSD(T)": 3.27}, "agreement": "They agree on its sign, and span 0.09 eV (3% of ωB97M-V's).", "of_which_eV": {"zero-point": -0.41, "spin–orbit": 0.0}}, {"dissociative attachment": "e⁻ + C2H3F → CH2=CF + H⁻", "eV": {"ωB97M-V": 4.04, "PBE0-D3(BJ)": 4.03, "r²SCAN-D4": 3.86, "B2GP-PLYP-D3(BJ)": 4.22, "CCSD(T)": 4.06}, "agreement": "They agree on its sign, and span 0.36 eV (9% of ωB97M-V's).", "of_which_eV": {"zero-point": -0.36, "spin–orbit": 0.0}}, {"ion pair": "e⁻ + C2H3F → CH2=CF⁺ + H⁻ + e⁻", "eV": {"ωB97M-V": 12.67, "PBE0-D3(BJ)": 12.86, "r²SCAN-D4": 12.73, "B2GP-PLYP-D3(BJ)": 12.99, "CCSD(T)": 12.88}, "agreement": "They agree on its sign, and span 0.32 eV (3% of ωB97M-V's).", "of_which_eV": {"zero-point": -0.39, "spin–orbit": 0.0}}]}], "notes": ["Some or all of the channels that give an ion of CHF are missing here, and they may need much less than those given."]}, "structures": [{"species": "C2H3F", "spin": "singlet", "starts_relaxed": {"by the learned potential": 24, "by DFT": 3}, "in_ωB97X-D3(BJ)": {"parts": [{"part": "CH2", "count": 1, "distances_Å": {"C–H": [1.082, 1.083]}, "Hirshfeld_charge_e": 0.0}, {"part": "CH", "count": 1, "distances_Å": {"C–C": 1.317, "C–H": 1.085}, "Hirshfeld_charge_e": 0.09}, {"part": "F", "count": 1, "distances_Å": {"C–F": 1.346}, "Hirshfeld_charge_e": -0.09}], "zero_point_energy_eV": 1.208, "harmonic_wavenumbers_cm⁻¹": "490 738 918 950 985 1185 1341 1421 1746 3192 3226 3291", "atoms_Å": "C 0.000 0.000 0.000; C -1.310 0.130 -0.035; F -2.034 0.376 1.073; H 0.551 0.086 0.928; H 0.537 -0.196 -0.919; H -1.936 0.058 -0.918"}}, {"species": "C2H3F⁺", "spin": "doublet", "⟨S²⟩_in_ωB97M-V": 0.75, "starts_relaxed": {"by the learned potential": 34, "by DFT": 7}, "in_ωB97X-D3(BJ)": {"parts": [{"part": "CH2", "count": 1, "distances_Å": {"C–H": [1.086, 1.088]}, "Hirshfeld_charge_e": 0.46, "Hirshfeld_spin": 0.56}, {"part": "CH", "count": 1, "distances_Å": {"C–C": 1.407, "C–H": 1.091}, "Hirshfeld_charge_e": 0.44, "Hirshfeld_spin": 0.32}, {"part": "F", "count": 1, "distances_Å": {"C–F": 1.269}, "Hirshfeld_charge_e": 0.1, "Hirshfeld_spin": 0.13}], "zero_point_energy_eV": 1.185, "harmonic_wavenumbers_cm⁻¹": "407 489 887 990 1038 1261 1335 1461 1604 3159 3196 3284", "atoms_Å": "C 0.000 0.000 0.000; C -1.398 0.150 -0.054; F -2.032 0.383 1.021; H 0.519 0.083 0.952; H 0.549 -0.197 -0.916; H -2.007 0.084 -0.956"}}], "run_times": ["search over shapes, conformers and spins, with the learned potential OrbMol-v2, 4 runs (3 to 6 atoms): 14 to 28 s each on 4 vCPUs (AMD EPYC, Intel Xeon).", "ωB97X-D3(BJ) relaxations of a neutral species, with its vibrations, and its single points in four functionals and with spin–orbit coupling, and its ions at that structure, its Hartree–Fock orbitals and its dipole in small fields, in PySCF, 7 runs (1 to 6 atoms): 6 to 614 s each on 4 vCPUs (AMD EPYC, Intel Xeon).", "CCSD(T) in a quadruple-zeta basis, in PySCF, 21 runs (1 to 6 atoms): 4 to 92 s each on 4 vCPUs (AMD EPYC, Intel Xeon).", "search over the ions' shapes, conformers and spins, with the learned potential OrbMol-v2, 5 runs (3 to 6 atoms): 19 to 47 s each on 4 vCPUs (AMD EPYC, Intel Xeon).", "ωB97X-D3(BJ) relaxations of a cation, with its vibrations, and its single points in four functionals and with spin–orbit coupling, in PySCF, 7 runs (1 to 6 atoms): 4 to 230 s each on 4 vCPUs (AMD EPYC, Intel Xeon).", "ωB97X-D3(BJ) relaxations of an anion, in PySCF (6 atoms): 106 s on 4 vCPUs (AMD EPYC).", "ωB97X-D3(BJ) relaxations of an anion, with its vibrations, and its single points in four functionals and with spin–orbit coupling, in PySCF, 6 runs (1 to 5 atoms): 4 to 103 s each on 4 vCPUs (AMD EPYC).", "ωB97X-D3(BJ) relaxations of a neutral species, with its vibrations, and its single points in four functionals and with spin–orbit coupling, in PySCF (3 atoms): 40 s on 4 vCPUs (AMD EPYC)."]}